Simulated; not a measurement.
{"formula": "Mg4Se3S", "space_group": "Pmn2_1", "property": "surface energy and band edges", "of": {"face": "(0 1 0)", "termination": "Mg2SeS, with Mg2Se2 at 1.20 Å beneath it as cut"}, "method": {"name": "r²SCAN+rVV10 on a slab, with HSE06 for the band edges that are marked so", "program": "dft", "known_error": "In our tests on ten faces, ionisation energies were on average 0.4 eV off in HSE06 and 0.8 in r²SCAN, and up to 1.1 and 1.7 too low (MgO), and seven faces' affinities 0.3 and 0.4 eV off on average, and up to 0.9 and 1.2; the surface energy is untested."}, "notes": ["The band edges are the crystal's own, and leave out the face's states in the gap.", "The cut breaks 3.6 Mg–S (2.45 Å) and 3.6 Mg–Se (2.56 Å) bonds per nm², for the two new faces together.", "The slab is bare and stoichiometric. A learned potential (PET-OMat) chose its cut and starting positions, from which r²SCAN+rVV10 relaxed it, with its middle held. A reconstruction may have been missed.", "The remaining notes are on the crystal's structure and ground state.", "The gap in r²SCAN+rVV10 is typically 20 to 30% too narrow, by our tests."], "caution": "The crystal's structure or ground state is in some doubt; see the notes after the results.", "structure": {"cell": {"a": 8.323, "b": 7.207, "c": 6.699}, "sites": [["Mg", "2a", 0, 0.1541, 0], ["Mg", "2a", 0, 0.8302, 0.4823], ["Mg", "4b", 0.2429, 0.6712, 0.0006], ["Se", "2a", 0, 0.163, 0.6161], ["Se", "4b", 0.2492, 0.3322, 0.1167], ["S", "2a", 0, 0.8316, 0.1162]], "relaxed_in": "r²SCAN+rVV10", "starting_structure": "a calculated one from the Alexandria database", "slab": {"atoms": 48, "thickness_A": 21.6, "surface_cell": {"a": 6.7, "b": 8.32, "gamma": 90.0}}}, "values": {"surface_energy_J_per_m2": 0.64, "ionisation_energy_eV": 6.59, "electron_affinity_eV": 3.11, "ionisation_energy_hse06_eV": 6.91, "electron_affinity_hse06_eV": 3.05, "gap_at_face_eV": 3.34, "filled_surface_states_above_valence_top_eV": 0.15, "tensile_surface_stress_averaged_over_directions_N_per_m": -0.1, "outer_atoms_move_out_from_slab_middle_A": {"Mg": -0.5, "S": 0.06, "Se": 0.21}}, "ground_state": {"method": "r²SCAN+rVV10", "program": "dft", "energy_above_hull_meV_per_atom": 29, "magnetic_order": "none"}, "notes_on_the_results": {"notes": ["Another cut of this face gives 0.62 J/m².", "The remaining notes are on the crystal's structure and ground state.", "Learned potentials relaxed some other structures of this formula and put them higher, and DFT didn't calculate them, so one may still be lower."]}, "run_times": {"this_property": ["The learned potential PET-OMat, first guess at the structure, which DFT may not use (16 atoms): 7 s on 4 vCPUs (Intel Xeon).", "The learned potential PET-OMat, screening and relaxations of candidate slabs, 3 runs (at most 128 atoms): from 46 s (1 face) to 4.5 min (13 faces) on 16 vCPUs, summing to 6.6 min.", "r²SCAN+rVV10 relaxation in a fixed cell, 10 runs (cell with vacuum): from 14 s (32 atoms, 6 k-points, 6 steps) to 1.9 min (48 atoms, 6 k-points, 4 steps) on 16 vCPUs, summing to 7.7 min.", "r²SCAN+rVV10 single point, 9 runs: from 27 s (16 atoms, 3×3×3 k-mesh) to 79 s (32 atoms, 9 k-points, cell with vacuum) on 4 vCPUs (Intel Xeon), summing to 6.7 min.", "r²SCAN+rVV10 single point, 10 runs (cell with vacuum): from 9 s (32 atoms, 9 k-points) to 51 s (48 atoms, 6 k-points) on 16 vCPUs, summing to 4.2 min.", "r²SCAN+rVV10 single point with band energies, 5 runs (48 atoms, cell with vacuum): from 32 s (9 k-points, bands at 16 k-points) to 1.8 min (6 k-points, bands at 14 k-points) on 16 vCPUs, summing to 6.9 min.", "r²SCAN+rVV10 single point with band energies (16 atoms, 3×3×3 k-mesh, bands at 1 k-point): 31 s on 4 vCPUs (Intel Xeon).", "HSE06 single point, 6 runs: from 28 s (16 atoms, 3×3×3 k-mesh) to 2.0 min (32 atoms, 4 k-points, cell with vacuum) on 16 vCPUs, summing to 5.9 min.", "Together these used 8.9 vCPU-hours.", "These runs were for 5 cuts of its faces together."]}}